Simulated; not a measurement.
{"formula": "OsBr4", "space_group": "Pbca", "property": "Bader charges", "method": {"name": "r²SCAN+rVV10, with Bader's analysis of the density", "program": "our DFT code", "known_error": "In our tests on over 100 crystals, our DFT code's and VASP's mean charges of an element differed by 0.01 e in the median, and by about 0.3 e at most, in perchlorates, where our DFT code's match a calculation with all the electrons."}, "notes": ["Sites are numbered by element in the order of the structure's list, and are given only where an element's atoms differ by 0.05 e or more.", "A Bader charge is not an oxidation state: in a salt it's usually smaller, and in an alloy it also counts how the atoms share the space.", "Our own script averages the atoms' charges, and gives any maximum of the density on a bond between two like atoms of a non-metal or metalloid to those atoms.", "The values leave out spin–orbit coupling.", "The remaining notes are on the crystal's structure and ground state.", "A real form can lie above another if it is made at high pressure or temperature. DFT can also misrank two forms, as r²SCAN puts rutile above anatase, and hcp Co above bcc.", "The ground state's band edges weren't searched for again with spin–orbit coupling, so its gap with that may be too wide. The ground state's two gaps alone don't show whether spin–orbit coupling has inverted the bands.", "Without a U, the gap in r²SCAN+rVV10 of a compound with moments on an open d shell can be several times too narrow.", "The magnetic orders were compared without spin–orbit coupling, which is strong on Os, and can change which is lowest.", "r²SCAN+rVV10 can choose the wrong magnetic order, or give one to a crystal that really has none."], "caution": "The crystal's structure or ground state is in some doubt; see the notes after the results.", "values": {"mean_charges_e": {"Os": 1.07, "Br": -0.27}, "charges_of_unlike_sites_e": {"Br1": -0.23, "Br2": -0.27, "Br3": -0.26, "Br4": -0.31}, "mean_basin_volumes_Å3": {"Os": 15.5, "Br": 30.7}}, "structure": {"cell": {"a": 6.308, "b": 12.013, "c": 14.589}, "sites": [["Os", "8c", 0.0887, 0.1318, 0.1819], ["Br", "8c", 0.0583, 0.7539, 0.4294], ["Br", "8c", 0.0749, 0.7447, 0.1889], ["Br", "8c", 0.2364, 0.5146, 0.3096], ["Br", "8c", 0.2457, 0.0075, 0.0693]], "relaxed_in": "r²SCAN+rVV10", "starting_structure": "a calculated one from the Materials Project"}, "ground_state": {"method": "r²SCAN+rVV10", "program": "our DFT code", "energy_above_hull_meV_per_atom": 32, "magnetic_order": "antiferromagnetic"}, "notes_on_the_results": {"notes": ["The remaining notes are on the crystal's structure and ground state.", "The crystal lies 32 meV per atom above another structure of this formula, one built by analogy with a form of OsCl₄, in space group Cmmm.", "By the formula's charges, its Os has four 5d electrons, and in an octahedron spin–orbit coupling usually leaves such an ion with no moment (J = 0). So the real crystal may well have no moments on Os, and no order of them. In our tests K₂OsBr₆ and Ba₂YIrO₆ kept their moments even with the coupling, though both are really non-magnetic (Warzanowski et al., doi:10.1103/PhysRevB.108.125120, 2023; and Hammerath et al., arXiv:1707.06027, 2017)."]}, "run_times": {"this_property": ["Our DFT code, r²SCAN+rVV10 single point with Bader charges (40 atoms, 40 k-points, spin-polarised): 2.8 min on 16 vCPUs (AMD EPYC)."]}}